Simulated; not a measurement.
{"formula": "K2ThSe3", "space_group": "C2/m", "property": "effective masses", "method": {"name": "r²SCAN+rVV10 without spin–orbit coupling or phonons, as the bare bands' conductivity masses, averaged over each edge's carriers at 300 K", "program": "The DFT code and BoltzTraP2 26.3.1"}, "notes": ["A carrier's mass is the harmonic mean over directions.", "The distance to the next band is the least at one k-point, among the states within 0.1 eV of the edge.", "In reality an actinide's 5f bands are much changed by spin–orbit coupling and by correlation, which are left out, so the figures for any edge that is made of them are only a rough guide.", "Coordinates of k are in the reciprocal axes of the conventional cell.", "The remaining notes are on the crystal's structure and ground state.", "The gap in r²SCAN+rVV10 is typically 20 to 30% too narrow, by our tests."], "caution": "Some of these results are doubtful; see the notes after them.", "structure": {"cell": {"a": 7.654, "b": 13.24, "c": 7.952, "beta": 108.81}, "sites": [["K", "2a", 0, 0, 0], ["K", "2d", 0, 0.5, 0.5], ["K", "4g", 0, 0.3445, 0], ["Th", "4h", 0, 0.1679, 0.5], ["Se", "4i", 0.2073, 0, 0.714], ["Se", "8j", 0.2435, 0.183, 0.2824]], "relaxed_in": "r²SCAN+rVV10", "starting_structure": "a calculated one from the Alexandria database"}, "values": {"electron_mass_mₑ": 0.92, "electron_masses_by_direction_mₑ": {"at 12° from [101]": 0.77, "along b": 0.84, "at 10° from [10−1]": 1.3}, "electron_density_of_states_mass_mₑ": 1.2, "effective_density_of_conduction_states_at_300_K_per_cm3": 3.2e+19, "conduction_bottom_at": "zone-boundary point k = (0, 1, 0)", "distance_to_the_next_conduction_band_eV": 0.2, "hole_mass_mₑ": 3.8, "hole_masses_by_direction_mₑ": {"along a": 2.6, "along b": 3.4, "normal to the ab plane": 8.6}, "hole_density_of_states_mass_mₑ": 8.6, "effective_density_of_valence_states_at_300_K_per_cm3": 6.3e+20, "valence_top_at": "zone-boundary point k = (0, 1, 0.5)", "distance_to_the_next_valence_band_eV": 0.0}, "ground_state": {"method": "r²SCAN+rVV10", "program": "dft", "energy_above_hull_meV_per_atom": 0, "magnetic_order": "none"}, "notes_on_the_results": {"notes": ["HSE06 puts the valence top at zone-boundary point k = (0, 1, 0), so the holes' masses may differ from these.", "With spin–orbit coupling the valence top is at Γ, so the holes' masses may differ from these."], "on_the_method": {"known_error": "We have no test on bands as narrow as its holes', whose masses depend strongly on the functional, and whose real carriers often hop as small polarons."}}, "run_times": {"this_property": ["r²SCAN+rVV10 single point with band energies, 5 runs (12 atoms, 3×3×3 k-mesh): from 9 s (bands at 52 k-points) to 27 s (bands at 265 k-points) on 16 vCPUs, summing to 88 s.", "BoltzTraP2, band interpolation and Boltzmann transport (12 atoms, 11 bands, 566 irreducible k-points): 10 s on 4 vCPUs (AMD EPYC).", "Together these used 24 vCPU-minutes."]}}